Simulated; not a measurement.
{"formula": "CsRb2CaBr5", "space_group": "Immm", "property": "relaxed structure and formation energy", "method": {"name": "r²SCAN+rVV10", "program": "dft"}, "notes": ["A learned potential took the relaxation's first steps, and DFT finished it. No distortion of lower symmetry was looked for, except any that an order of spins or orbitals brings, so the crystal may be unstable against one.", "The hull is built from a list of measured and predicted phases of these elements, in the same method. Most of those were relaxed by a learned potential and then loosely by DFT, which in a few left the potential's cell as it was.", "A label such as Br1 counts that element's sites, in the structure's order.", "The formation energy is relative to bcc Cs, bcc Rb, fcc Ca and solid Br₂.", "Our list of phases has no other structure of this formula, so none was compared.", "The gap of a halide in r²SCAN+rVV10 is typically 25 to 35% too narrow, by our tests."], "values": {"formation_energy_eV_per_atom": -2.111, "energy_above_hull_meV_per_atom": 27, "cohesive_energy_eV_per_atom": 3.45, "band_gap_eV": 4.51, "gap_is_direct": false, "least_direct_gap_eV": 4.53, "density_g_per_cm3": 3.47, "volume_Å3_per_atom": 39.54, "magnetic_order": "none", "dimensions_of_bonding": 3, "is_polar": false, "nearest_neighbours_Å": {"Ca–Br": 2.75, "Rb–Br": 3.36, "Cs–Br": 3.98}, "neighbours": {"Cs": "10 Br at 3.98 Å", "Rb": "7 Br (3 at 3.36 and 4 at 3.62 Å)", "Ca": "6 Br (2 at 2.75 and 4 at 2.88 Å) [CaBr₆ octahedron]", "Br1": "2 Ca at 2.75 Å (180° apart), 2 Rb at 3.36 Å and 2 Cs at 3.98 Å", "Br2": "1 Ca at 2.88 Å, 3 Rb (1 at 3.36 and 2 at 3.62 Å) and 2 Cs at 3.98 Å"}, "lowest_mixture_of_other_formulas": [{"formula": "Rb4CaBr6", "space_group": "R-3c", "share_of_atoms": 0.611, "formation_energy_eV_per_atom": -2.101, "structure_is_from": "Alexandria"}, {"formula": "CsCaBr3", "space_group": "Pm-3m", "share_of_atoms": 0.278, "formation_energy_eV_per_atom": -2.254, "structure_is_from": "the Materials Project"}, {"formula": "CsBr", "space_group": "Pm-3m", "share_of_atoms": 0.111, "formation_energy_eV_per_atom": -2.06, "structure_is_from": "the Materials Project"}], "energy_above_that_mixture_meV_per_atom": 27}, "structure": {"cell": {"a": 5.492, "b": 7.955, "c": 16.292}, "sites": [["Cs", "2a", 0, 0, 0], ["Rb", "4j", 0.5, 0, 0.2938], ["Ca", "2c", 0.5, 0.5, 0], ["Br", "2d", 0.5, 0, 0.5], ["Br", "8l", 0, 0.2492, 0.372]], "relaxed_in": "r²SCAN+rVV10", "before_relaxation": {"source": "a calculated one from the Alexandria database", "space_group": "Immm", "cell": {"a": 5.619, "b": 8.197, "c": 16.577}, "sites": [["Cs", "2a", 0, 0, 0], ["Rb", "4j", 0.5, 0, 0.2925], ["Ca", "2c", 0.5, 0.5, 0], ["Br", "2d", 0.5, 0, 0.5], ["Br", "8l", 0, 0.2453, 0.3724]]}}, "notes_on_the_results": {"notes": ["Through its 6 Br, Ca shares corners with 2 Ca (Ca–Br–Ca 180°). That count leaves out Cs and Rb.", "No moments survive from a start with parallel spins.", "The band gap is indirect, from the zone-boundary point k = (0, 0, 1) to Γ. The least direct gap lies at Γ. Here k is in the reciprocal axes of the conventional cell."], "on_the_method": {"known_error": "On compounds with a large volume per atom in our tests, it missed measured formation enthalpies by 0.06 eV per atom and volumes by 1.7% on average. Its competing phases and elements may have used any of our builds. Put on one zero, their energies agreed within 0.13 meV per atom in nine of ten, but about one magnetic run in fifty ended in another state."}}, "run_times": {"relaxation_and_ground_state": ["The learned potential PET-MAD, first guess at the structure, which DFT may not use (9 atoms): 14 s on 4 vCPUs (AMD EPYC).", "r²SCAN+rVV10 single point (9 atoms, 24 k-points, spin-polarised): 6 s on 4 vCPUs (AMD EPYC).", "r²SCAN+rVV10 relaxation (9 atoms, 24 k-points, 5 steps): 12 s on 4 vCPUs (AMD EPYC).", "r²SCAN+rVV10 relaxation (9 atoms, 120 k-points, 2 steps): 7 s on 16 vCPUs (Intel Xeon).", "r²SCAN+rVV10 single point with band energies (9 atoms, 24 k-points, bands at 45 k-points): 7 s on 16 vCPUs (Intel Xeon).", "r²SCAN+rVV10 single point with band energies (9 atoms, 24 k-points, bands at 8 k-points): 5 s on 4 vCPUs (AMD EPYC).", "Together these used 6.2 vCPU-minutes."]}}